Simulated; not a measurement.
{"step": "SiH3N(CH3)2* → SiH2N(CH3)2* + H*", "covered_by": "PF3*, 5 in the cell, or 4.0 a nm²", "face": "tetragonal MoSi₂(112)", "about": "Part of a network of reactions for the thermal atomic layer deposition of MoSi2 on itself. The slab was cut from the crystal at rev-vdW-DF2's lattice (a = 3.215, c = 7.867 Å), and is 8.3 Å thick, with its lowest 57% of atoms held and Si outermost. In rev-vdW-DF2 it had the lowest surface energy of 19 endings of 9 low-index faces that aren't polar, each in its smallest cell, at chemical potentials midway between those of the film's equilibria with its two neighbouring solids. In rev-vdW-DF2's tests of this slab with Cl, CO and an adatom, a finer k-mesh than the energies' moved an energy of adsorption by up to 0.02 eV (1.8%), a wider cell (where the site was the same) by 0.03 eV (2.3%), and more held layers by 0.09 eV (7.4%), where the percentages are of those energies' mean size. Its outer atoms shift off their symmetric places, in patterns that lie within 0.02 eV a cell of one another. The film is taken to be this form of the crystal, though it may grow in another, or be amorphous.", "method": "Plane-wave PAW DFT in our DFT code. rev-vdW-DF2 made the structures and vibrations, from starts that learned potentials proposed, and r²SCAN+rVV10, optB88-vdW and RPBE are single points on those structures. optB88-vdW is close kin to rev-vdW-DF2, so their agreement shows little. RPBE has no dispersion, so it binds large fragments too weakly, to the slab and to each other. A star marks what is adsorbed. Energies are electronic, with no zero-point energy unless they say so. PET-MAD ran with D3 dispersion. The slab is Mo24Si60, with its lowest 48 atoms held, in a cell of 1.24 nm² by 30 Å, with a dipole correction. Its k-mesh is 2×2 shifted for structures and 3×3 for energies, which are extrapolated from a Gaussian smearing of 0.2 eV. Each energy had a search for lower electronic states. rev-vdW-DF2's also tested for a magnet, and the other methods have spin only where it found one. In a bond or a structure the slab's atoms are marked (s) and the layer's (l), and z is from the slab's highest atom under the layer alone. Atoms count as bonded within 1.22 times the sum of their covalent radii plus 0.1 Å, and hollows of different stacking aren't told apart. Wavenumbers are with the slab held still, so by the reduced mass the stretch of a bond to one of its atoms is too low, by up to about half where that atom is much the lighter. The layer is held still too, so the stretch of a heavy atom's bond to one of its light atoms can be several times too low. The layer's copies are spectators, and whatever the equation names is added to them. Every structure has that same count, which stay whole on the slab but are arranged anew, and its energy is taken against the layer alone, as its own search arranged it, which needn't be the lowest way. What is added can squeeze the spectators into the rest of a small cell, which can cost more than on a wide face at this coverage. Only a metal atom that is added, bare or in a complex, may bond to spectators, and not if one of its ligands is their like. Any other bond to one counts as another species, and so as another step. Whether such a layer would form, or last at a process's temperature, isn't tested here. Each reactant and product is at its lowest found, in a cell of its own with the whole layer. But SiH3N(CH3)2* was sought by landing the free molecule, so a lower form may lie behind a barrier. A path may pass through such a form, and the values still count from the given one.", "the_layer_alone_in_rev-vdW-DF2": {"copies_by_their_bonds": {"P to 1 Si": 3, "P to 1 Mo and 1 Si": 2}}, "search": "The learned potential PET-MAD began 18 scans and 40 guesses with the bonds half made, tried tops in 64 further arrangements of the spectators, and refined the lowest.", "known_errors": ["Against 15 barriers of small molecules on Ru, Rh, Ir and NiAl, derived from measurements (three are those of functionals that match molecular beams, one of them RPBE), the mean absolute error was 0.41 eV (46% of the mean size) in rev-vdW-DF2, 0.50 (55%) in r²SCAN+rVV10, 0.35 (39%) in optB88-vdW and 0.16 (18%) in RPBE. On average rev-vdW-DF2 put the 7 from the gas 0.56 eV (77%) too low, the 5 splittings on the surface 0.29 eV (31%) too low and the 3 recombinations 0.28 eV (22%) too high. In rev-vdW-DF2, 29 differences between them of over 0.2 eV (0.87 on average) were 58% off, and 86% had the right sign. So rev-vdW-DF2 missed our pass mark (0.2 eV and 25%, with differences under 50% off and 85% right in sign). RPBE met it. Trends between faces are barely tested. No measured case had a halogen, a precursor or a large ligand, or was on Mo or a silicide.", "That check is of clean faces. Among spectators only two values were checked, water's binding among O on Ru and CO's barrier to burning among O on Rh (with 0.44 of a layer, against the measured 0.5), and the mean absolute error was 0.18 eV (20% of the mean size) in rev-vdW-DF2, 0.33 (37%) in r²SCAN+rVV10, 0.18 (21%) in optB88-vdW and 0.27 (30%) in RPBE. These are too few for a pass.", "A lower arrangement may exist. A fragment that is no step's reactant has seldom had such a start.", "Of 161 random states and tops on covered faces, a search twice as long from another seed found one lower by over 0.1 eV for 29 (18%), by 1.12 eV at most, and only a higher one for 25. It found one for 1 of the 2 that had none.", "In 14 random cases with no spin in the narrower cells, VASP's r²SCAN+rVV10 gave the saddles' heights over their two ends within 0.008 eV of this program's on average (1.0% of their mean size), and 0.04 eV at worst."], "outcome": "Its barrier is unknown, which doesn't show that the step is slow. At the top that was found, a spectator had reacted or been pushed off, or an atom of the slab had left its site. That may mean that the layer leaves it no room or reacts with it, or only that the search failed.", "notes": ["SiH3N(CH3)2* is bound differently on the clean face (N to 1 Si), so the two faces' values are of unlike states."], "doubts": ["Some of these results are doubtful; see the notes after them."], "notes_on_the_results": {"doubts": ["SiH3N(CH3)2*, with the layer, moves an atom of the slab by about 0.85 Å, so it doesn't simply lie on the face as that was cut.", "In rev-vdW-DF2 5 of 7 starts of SiH3N(CH3)2* didn't stay as they were. The lowest of those bonded to a spectator, or changed or pushed off one, 0.76 eV below the given state, which may be short-lived.", "H*, with the layer, moves an atom of the slab by about 0.87 Å, so it doesn't simply lie on the face as that was cut.", "In rev-vdW-DF2 1 of 3 starts of H* didn't stay as they were. The lowest of those moved an atom of the surface by 2.1 Å, 0.18 eV below the given state, which may be short-lived."]}, "run_times": ["a search for a fragment's layers with the learned potential PET-MAD (112 atoms): 2,084 s on 16 vCPUs (AMD EPYC).", "anneals by molecular dynamics, and relaxations with a learned potential, and not DFT (104 atoms): 115 s on one shared H100.", "relaxations with a learned potential, and not DFT (104 atoms): 2 s on one shared H100.", "rev-vdW-DF2 relaxation of a slab in our DFT code, 4 runs (104 atoms): 227 to 426 s each on 16 vCPUs (AMD EPYC).", "rev-vdW-DF2 single point on a slab in our DFT code, with a search for lower electronic states, 3 runs (104 to 117 atoms): 20 to 550 s each on 16 vCPUs (AMD EPYC, Intel Xeon).", "a search for a fragment's poses with the learned potential PET-MAD (97 atoms): 1,043 s on 16 vCPUs (AMD EPYC).", "a search for a step's saddles with the learned potential PET-MAD, 2 runs (97 to 117 atoms): 1,905 to 2,181 s each on 16 vCPUs (AMD EPYC, Intel Xeon).", "a search for a fragment's poses among spectators with the learned potential PET-MAD (117 atoms): 643 s on 16 vCPUs (Intel Xeon).", "rev-vdW-DF2 search for a saddle and its ends in our DFT code, with the learned potential PET-MAD choosing the steps (117 atoms): 2,408 s on 16 vCPUs (AMD EPYC).", "r²SCAN+rVV10 single point on a slab in our DFT code, with a search for lower electronic states, 2 runs (104 to 117 atoms): 154 to 179 s each on 16 vCPUs (AMD EPYC).", "optB88-vdW single point on a slab in our DFT code, with a search for lower electronic states, 2 runs (104 to 117 atoms): 57 to 67 s each on 16 vCPUs (AMD EPYC).", "RPBE single point on a slab in our DFT code, with a search for lower electronic states, 2 runs (104 to 117 atoms): 51 to 60 s each on 16 vCPUs (AMD EPYC, Intel Xeon).", "rev-vdW-DF2 force constants of an adsorbate by finite differences in our DFT code, 3 runs (117 atoms): 397 to 883 s each on 16 vCPUs (AMD EPYC, Intel Xeon)."]}